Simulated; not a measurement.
{"formula": "MgMnBr4", "space_group": "P2/m", "property": "refractive index and optical absorption", "method": {"name": "r²SCAN+U+rVV10 by independent particles, moved to HSE06's gap, without excitons, local fields, phonons or spin–orbit coupling", "program": "dft", "known_error": "We have no test on magnets, and in our tests on 54 other crystals with direct gaps over 1.2 eV, it missed the refractive index measured below the gap by 3% on average."}, "notes": ["In a magnet one shift for all transitions is crude, and those within an ion's own shell, which colour many such crystals, are missing. Local fields would lower the index and the absorption most for light polarised perpendicular to its layers. In our tests on four layered semiconductors, that index less the one within the layers was 0.2 to 0.6 too high, so a large birefringence may be half the real one, and a small one many times too small or of the wrong sign.", "The onsets share the error of HSE06's gap. We have no test on such salts of divalent manganese, and in our tests on ten ionic halides without moments, to which it gave 4 to 6 eV, HSE06 was 1.1 to 2.6 eV narrower than the measured band gap.", "The remaining notes are on the crystal's structure and ground state.", "In our tests on five chlorides and bromides, the gap in r²SCAN with a U was up to 1.5 eV too narrow.", "r²SCAN+U+rVV10 can choose the wrong magnetic order, or give one to a crystal that really has none."], "values": {"refractive_index_at_long_wavelengths": 1.89, "electronic_permittivity": 3.57, "refractive_index_at_589_nm": 1.93, "refractive_index_at_589_nm_by_polarisation": {"along c": 1.9, "along b": 1.94, "along a": 1.94}, "birefringence_at_long_wavelengths": 0.036, "birefringence_at_589_nm": 0.04, "abbe_number": 34, "onset_of_direct_absorption_at_1_per_μm_eV": 5.09, "onset_above_band_gap_eV": 0.62, "onset_of_direct_absorption_at_10_per_μm_eV": 5.85, "direct_absorption_at_589_nm_per_μm": 0, "efficiency_of_an_ideal_solar_cell_0.5_μm_thick_by_direct_absorption_percent": 0.0}, "structure": {"cell": {"a": 6.66, "b": 3.844, "c": 6.255, "beta": 90}, "sites": [["Mg", "1a", 0, 0, 0], ["Mn", "1e", 0.5, 0.5, 0], ["Br", "2m", 0.3311, 0, 0.242], ["Br", "2n", 0.1643, 0.5, 0.7596]], "relaxed_in": "r²SCAN+U+rVV10 (U = 1.7 eV on Mn)", "starting_structure": "a calculated one from the Alexandria database"}, "ground_state": {"method": "r²SCAN+U+rVV10", "program": "dft", "energy_above_hull_meV_per_atom": 0, "magnetic_order": "antiferromagnetic"}, "notes_on_the_results": {"notes": ["Every transition is moved up by 0.67 eV, which makes the least direct gap 4.49 eV, as in HSE06. The band gap in HSE06 is 4.47 eV, and without phonons nothing is absorbed between the two.", "The transition across r²SCAN+U+rVV10's least direct gap is forbidden or nearly so: its Kane energy 2|p|²/m is under 0.01 eV. The first transition at that point whose mean Kane energy is 1 eV or more lies 1.77 eV higher.", "Direct absorption that is under 1 per μm, but can still matter in a thick piece, begins at the least direct gap of 4.49 eV.", "Some polarisation reaches 1 per μm at 5.04 eV, and at 5.23 eV all of them do, a spread of 0.19 eV. The first polarisation lies at 23° from a and the last along b, 90° apart. In between, the strongest absorption falls back to 1.5 per μm, at 5.19 eV.", "Up to 11 eV, the mean ε₂, smoothed by 0.1 eV, has a peak of 5.8 at 8.5 eV."]}, "run_times": {"this_property": ["HSE06 single point with band energies (12 atoms, 20 k-points, bands at 7 k-points, spin-polarised): 17 s on 16 vCPUs (AMD EPYC).", "r²SCAN+U+rVV10 single point with independent-particle optics (12 atoms, 112 k-points, 28-point k-mesh for the optics, 121 bands, k·p interpolation between the k-points, spin-polarised): 47 s on 16 vCPUs (AMD EPYC).", "r²SCAN+U+rVV10 single point with independent-particle optics (12 atoms, 112 k-points, 1 k-point for the optics, 39 empty bands, spin-polarised): 41 s on 16 vCPUs (AMD EPYC).", "Together these used 28 vCPU-minutes."]}}